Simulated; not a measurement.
{"formula": "KCuF3", "space_group": "I4/mcm", "property": "relaxed structure and ground state", "method": {"name": "HSEsol", "program": "dft", "in_general": "The crystal is relaxed with density functional theory in a plane-wave PAW code, using HSEsol, a hybrid of PBEsol with a quarter of exact exchange at short range, with spin. DFT starts from a learned potential's guess (PET-MAD or PET-OMat) where that lies near the starting structure, and from the starting structure too where the guess goes far. A few collinear magnetic orders are tried wherever a moment survives, and the relaxation keeps the starting symmetry unless such an order lowers it. All this is at 0 K, for perfectly ordered crystals, without zero-point energy, spin–orbit coupling, a Hubbard U or long-range dispersion forces. Here r²SCAN relaxes each crystal first and searches its magnetic orders. HSEsol then relaxes it again on a coarser k-mesh, and its energy is corrected to the usual mesh by the change that r²SCAN shows between the two. In HSE06, where we tested it, that leaves an error of about 2 meV per atom in an insulator, and up to 20 in a metal. Where both functionals give a crystal no moments and a gap of over 0.15 eV, and r²SCAN shows that the coarser mesh displaces its structure, that is corrected in the same way.", "caveats": ["HSEsol keeps HSE06's screening length, which HSE06's authors chose partly by its agreement with 13 solids' measured band gaps, and this crystal may have been among them."]}, "structure": {"cell": {"a": 5.827, "c": 7.744}, "sites": [["K", "4a", 0, 0, 0.25], ["Cu", "4d", 0, 0.5, 0], ["F", "4b", 0, 0.5, 0.25], ["F", "8h", 0.2264, 0.7264, 0]], "relaxed_in": "HSEsol", "starting_structure": "a measured one from the Crystallography Open Database", "before_relaxation": {"space_group": "I4/mcm", "cell": {"a": 5.86, "c": 7.853}, "sites": [["K", "4a", 0, 0, 0.25], ["Cu", "4d", 0, 0.5, 0], ["F", "4b", 0, 0.5, 0.25], ["F", "8h", 0.223, 0.723, 0]]}}, "values": {"volume_Å3_per_atom": 13.15, "density_g_per_cm3": 4.03, "formation_energy_eV_per_atom": -2.325, "band_gap_eV": 4.34, "least_direct_gap_eV": 4.37, "magnetic_order": "antiferromagnetic", "net_spin_moment_μB_per_formula_unit": 0.0, "largest_atomic_spin_moment_μB": 0.8}, "measured": ["Measured at an unlisted temperature: a = 5.860 Å and c = 7.853 Å (Physics and Chemistry of Minerals 23, 141, 1996; COD 9006349). The relaxed volume is 2.5% smaller. In the measured cell, the relaxed fractional coordinates put every atom within 0.03 Å of its measured place."], "notes_on_the_results": {"notes": ["Relaxed KCuF₃: space group I4/mcm, 10 atoms in the primitive cell, 13.15 Å³ per atom, 4.03 g/cm³", "Neighbours: K has 12 F (8 at 2.83 and 4 at 2.91 Å) [KF₁₂ cuboctahedron]. Cu has 6 F (2 at 1.87, 2 at 1.94 and 2 at 2.25 Å) [CuF₆ octahedron, uneven bonds]. F1 has 2 Cu at 1.94 Å (180° apart) and 4 K at 2.91 Å. F2 has 2 Cu at 1.87 and 2.25 Å (180° apart) and 4 K at 2.83 Å. The shortest K–Cu distance is 3.50 Å, K–K 3.87 Å and Cu–Cu 3.87 Å.", "Formation energy: −2.325 eV per atom, from bcc K (space group Im-3m), fcc Cu (space group Fm-3m) and F₂ molecules.", "Magnetism: antiferromagnetic, with no net moment. Spins are opposed in all of the Cu–Cu pairs at 3.87 Å and in none at 4.12 Å. The spins form alternating (001) layers, 3.9 Å apart. The pairs that F bridges at over 140° are Cu–F–Cu at 3.87 Å (180°), all opposed; and Cu–F–Cu at 4.12 Å (180°), all parallel. The moments within atomic spheres, whose radii are about 0.4 of each atom's shortest bond and so grow with it, are Cu ±0.80, F2 ±0.05 μB. r²SCAN searched the magnetic orders from eight collinear starts, and its best with opposed spins was then relaxed in HSEsol, as were parallel spins. In HSEsol it lies 32 meV per Cu below them. In r²SCAN itself, the best order with opposed spins lies 52 meV per Cu below parallel spins.", "r²SCAN had relaxed the crystal to 13.27 Å³ per atom.", "Band gap (HSEsol): 4.34 eV, indirect. The least direct gap is 4.37 eV. That is in the zone of the magnetic cell, which is twice as large as the crystal's primitive cell and folds its bands. On this structure r²SCAN's gap is 1.38 eV, and its least direct gap is 1.48 eV."]}, "run_times": {"this_calculation": ["r²SCAN single point, 15 runs: from 6 s (10 atoms, 108 k-points, spin-polarised, light settings) to 17 s (10 atoms, 8×8×8 k-mesh, spin-polarised) on 4 vCPUs, summing to 2.6 min.", "r²SCAN single point, 3 runs (20 atoms, spin-polarised): from 8 s to 12 s (both of those: 150 k-points) on 16 vCPUs (AMD EPYC), summing to 31 s.", "r²SCAN relaxation, 2 runs (spin-polarised): 8 s (20 atoms, 36 k-points, 6 steps) and 12 s (10 atoms, 7×7×7 k-mesh, 8 steps) on 16 vCPUs (AMD EPYC).", "HSEsol single point, 4 runs (spin-polarised): from 56 s (10 atoms, 4×4×4 k-mesh) to 2.8 min (20 atoms, 32 k-points) on 16 vCPUs (Intel Xeon), summing to 7.3 min.", "PBEsol+U single point, 4 runs (spin-polarised): from 5 s (10 atoms, 16 k-points) to 7 s (20 atoms, 8 k-points) on 4 vCPUs (Intel Xeon), summing to 24 s.", "PBEsol+U search for the lowest filling of the orbitals, 2 runs (spin-polarised, light settings): 4 s (10 atoms, 16 k-points) and 9 s (20 atoms, 8 k-points) on 4 vCPUs (Intel Xeon).", "HSEsol relaxation, 2 runs (spin-polarised, 6 steps): 2.6 min (10 atoms, 4×4×4 k-mesh) and 6.0 min (20 atoms, 32 k-points) on 16 vCPUs (AMD EPYC).", "r²SCAN single point with band energies, 2 runs (20 atoms, 150 k-points, spin-polarised): 8 s (bands at 33 k-points) and 15 s (bands at 44 k-points) on 16 vCPUs (AMD EPYC).", "HSEsol single point with band energies (20 atoms, 32 k-points, bands at 2 k-points, spin-polarised): 1.7 min on 16 vCPUs (AMD EPYC).", "Together these used 5.2 vCPU-hours."]}}